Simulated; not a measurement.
{"formula": "C13H16N2O4", "space_group": "P-1", "property": "electric field gradients and quadrupole couplings", "method": {"name": "r²SCAN+rVV10", "program": "dft", "known_error": "In our tests on 74 crystals, 83 quadrupole couplings of various elements lay typically 10% from the measured ones, and within 25% four times in five, though small ones can be far off."}, "notes": ["The gradients are for atoms at rest. Vzz is the tensor's principal value of largest size. A coupling is the size of eQVzz/h, for the isotope's tabulated quadrupole moment Q (Stone, IAEA, INDC(NDS)-0833, 2021). A site's number counts its element's sites in the structure's order.", "Our tests had no ²H, and no ¹⁴N in a molecule. Where water or a CH₃, NH₃ or NH₄ group turns, a measured coupling is an average, and can be far smaller.", "The remaining notes are on the crystal's structure and ground state.", "In a crystal of molecules, the gap in r²SCAN+rVV10 was typically 35 to 45% narrower than by G₀W₀ in our tests."], "caution": "Some of these results are doubtful; see the notes after them.", "values": {"sites": {"C1": {"Vzz_1e21_V_per_m2": 0.8, "asymmetry": 0.68}, "C2": {"Vzz_1e21_V_per_m2": 3.62, "asymmetry": 0.81}, "C3": {"Vzz_1e21_V_per_m2": 1.49, "asymmetry": 0.79}, "C4": {"Vzz_1e21_V_per_m2": 3.18, "asymmetry": 0.13}, "C5": {"Vzz_1e21_V_per_m2": 2.89, "asymmetry": 0.52}, "C6": {"Vzz_1e21_V_per_m2": 3.52, "asymmetry": 0.07}, "C7": {"Vzz_1e21_V_per_m2": 3.09, "asymmetry": 0.75}, "C8": {"Vzz_1e21_V_per_m2": 1.93, "asymmetry": 0.34}, "C9": {"Vzz_1e21_V_per_m2": 2.73, "asymmetry": 0.62}, "C10": {"Vzz_1e21_V_per_m2": 0.84, "asymmetry": 0.48}, "C11": {"Vzz_1e21_V_per_m2": 1.93, "asymmetry": 0.35}, "C12": {"Vzz_1e21_V_per_m2": -3.6, "asymmetry": 0.44}, "C13": {"Vzz_1e21_V_per_m2": 3.0, "asymmetry": 0.78}, "H1": {"Vzz_1e21_V_per_m2": 2.97, "asymmetry": 0.15, "isotope": "2H", "quadrupole_coupling_size_MHz": 0.205, "highest_NQR_line_MHz": 0.162}, "H2": {"Vzz_1e21_V_per_m2": 2.75, "asymmetry": 0.03, "isotope": "2H", "quadrupole_coupling_size_MHz": 0.19, "highest_NQR_line_MHz": 0.144}, "H3": {"Vzz_1e21_V_per_m2": 2.79, "asymmetry": 0.04, "isotope": "2H", "quadrupole_coupling_size_MHz": 0.193, "highest_NQR_line_MHz": 0.147}, "H4": {"Vzz_1e21_V_per_m2": 3.61, "asymmetry": 0.11, "isotope": "2H", "quadrupole_coupling_size_MHz": 0.25, "highest_NQR_line_MHz": 0.194}, "H5": {"Vzz_1e21_V_per_m2": 2.9, "asymmetry": 0.04, "isotope": "2H", "quadrupole_coupling_size_MHz": 0.201, "highest_NQR_line_MHz": 0.152}, "H6": {"Vzz_1e21_V_per_m2": 2.82, "asymmetry": 0.04, "isotope": "2H", "quadrupole_coupling_size_MHz": 0.195, "highest_NQR_line_MHz": 0.148}, "H7": {"Vzz_1e21_V_per_m2": 2.78, "asymmetry": 0.03, "isotope": "2H", "quadrupole_coupling_size_MHz": 0.192, "highest_NQR_line_MHz": 0.146}, "H8": {"Vzz_1e21_V_per_m2": 2.74, "asymmetry": 0.02, "isotope": "2H", "quadrupole_coupling_size_MHz": 0.19, "highest_NQR_line_MHz": 0.143}, "H9": {"Vzz_1e21_V_per_m2": 1.88, "asymmetry": 0.2, "isotope": "2H", "quadrupole_coupling_size_MHz": 0.13, "highest_NQR_line_MHz": 0.104}, "H10": {"Vzz_1e21_V_per_m2": 2.64, "asymmetry": 0.07, "isotope": "2H", "quadrupole_coupling_size_MHz": 0.183, "highest_NQR_line_MHz": 0.14}, "H11": {"Vzz_1e21_V_per_m2": 2.39, "asymmetry": 0.19, "isotope": "2H", "quadrupole_coupling_size_MHz": 0.165, "highest_NQR_line_MHz": 0.131}, "H12": {"Vzz_1e21_V_per_m2": 2.92, "asymmetry": 0.07, "isotope": "2H", "quadrupole_coupling_size_MHz": 0.202, "highest_NQR_line_MHz": 0.155}, "H13": {"Vzz_1e21_V_per_m2": 2.81, "asymmetry": 0.03, "isotope": "2H", "quadrupole_coupling_size_MHz": 0.194, "highest_NQR_line_MHz": 0.147}, "H14": {"Vzz_1e21_V_per_m2": 2.75, "asymmetry": 0.06, "isotope": "2H", "quadrupole_coupling_size_MHz": 0.19, "highest_NQR_line_MHz": 0.145}, "H15": {"Vzz_1e21_V_per_m2": 2.85, "asymmetry": 0.04, "isotope": "2H", "quadrupole_coupling_size_MHz": 0.197, "highest_NQR_line_MHz": 0.15}, "H16": {"Vzz_1e21_V_per_m2": 2.9, "asymmetry": 0.08, "isotope": "2H", "quadrupole_coupling_size_MHz": 0.2, "highest_NQR_line_MHz": 0.154}, "O1": {"Vzz_1e21_V_per_m2": -14.1, "asymmetry": 0.31, "isotope": "17O", "quadrupole_coupling_size_MHz": 8.76, "highest_NQR_line_MHz": 2.58}, "O2": {"Vzz_1e21_V_per_m2": -13.0, "asymmetry": 0.8, "isotope": "17O", "quadrupole_coupling_size_MHz": 8.04, "highest_NQR_line_MHz": 2.2}, "O3": {"Vzz_1e21_V_per_m2": 12.4, "asymmetry": 0.18, "isotope": "17O", "quadrupole_coupling_size_MHz": 7.65, "highest_NQR_line_MHz": 2.28}, "O4": {"Vzz_1e21_V_per_m2": 14.2, "asymmetry": 0.44, "isotope": "17O", "quadrupole_coupling_size_MHz": 8.77, "highest_NQR_line_MHz": 2.54}, "N1": {"Vzz_1e21_V_per_m2": -9.16, "asymmetry": 0.39, "Vzz_axis": "at 58° to its shortest bond (to C)", "isotope": "14N", "quadrupole_coupling_size_MHz": 4.53, "highest_NQR_line_MHz": 3.83}, "N2": {"Vzz_1e21_V_per_m2": -8.58, "asymmetry": 0.38, "Vzz_axis": "at 58° to its shortest bond (to C)", "isotope": "14N", "quadrupole_coupling_size_MHz": 4.24, "highest_NQR_line_MHz": 3.59}}}, "structure": {"cell": {"a": 6.83, "b": 7.776, "c": 12.64, "alpha": 108.52, "beta": 105.63, "gamma": 91.51}, "sites": [["C", "2i", -0.0097, 0.1633, 0.1353], ["C", "2i", 0.0804, 0.2772, 0.7068], ["C", "2i", 0.1005, 0.7952, 0.2713], ["C", "2i", 0.1475, 0.7161, 0.1665], ["C", "2i", 0.1668, 0.2996, 0.2175], ["C", "2i", 0.2358, 0.9404, 0.3596], ["C", "2i", 0.3065, 0.5183, 0.397], ["C", "2i", 0.3249, 0.7782, 0.1502], ["C", "2i", 0.3423, 0.3326, 0.1854], ["C", "2i", 0.3656, 0.2293, 0.0688], ["C", "2i", 0.4131, 0.0041, 0.3441], ["C", "2i", 0.4606, 0.9231, 0.2391], ["C", "2i", 0.4766, 0.5553, 0.3647], ["H", "2i", 0.0332, 0.6988, 0.6253], ["H", "2i", 0.0241, 0.0245, 0.1295], ["H", "2i", 0.0439, 0.8286, 0.9523], ["H", "2i", 0.0501, 0.7879, 0.532], ["H", "2i", 0.0446, 0.6021, 0.0987], ["H", "2i", 0.1448, 0.814, 0.8345], ["H", "2i", 0.2002, 1.0015, 0.4411], ["H", "2i", 0.2648, 0.2687, -0.0009], ["H", "2i", 0.3172, 0.4594, 0.7732], ["H", "2i", 0.2893, 0.5922, 0.4819], ["H", "2i", 0.2781, 0.9257, 0.708], ["H", "2i", 0.3647, 0.7134, 0.0706], ["H", "2i", 0.3282, 0.0824, 0.0467], ["H", "2i", 0.3985, 0.3389, 0.5789], ["H", "2i", 0.523, 0.2556, 0.069], ["H", "2i", 0.5183, 0.1158, 0.4126], ["O", "2i", 0.1136, 0.2227, 0.6112], ["O", "2i", 0.131, 0.7634, 0.601], ["O", "2i", 0.202, 0.4087, 0.7974], ["O", "2i", 0.3698, 1.0214, 0.7801], ["N", "2i", 0.1531, 0.391, 0.3236], ["N", "2i", 0.4941, 0.4612, 0.26]], "relaxed_in": "r²SCAN+rVV10", "starting_structure": "a measured one from the Crystallography Open Database"}, "ground_state": {"method": "r²SCAN+rVV10", "program": "dft", "energy_above_hull_meV_per_atom": 156, "magnetic_order": "none"}, "notes_on_the_results": {"notes": ["By Löwdin's projections, N1's p orbital along the axis of Vzz holds 1.58 electrons, and the two across it 1.15 each on average; N2's p orbital along the axis of Vzz holds 1.55 electrons, and the two across it 1.16 each on average. These counts move charge from anions to cations, so they compare only between sites with like neighbours, and to about 0.03 electron. In our tests such counts followed large changes of a gradient, but not always those of about 10%.", "Where the asymmetry is near 1, Vzz's sign and axis say little.", "The remaining notes are on the crystal's structure and ground state.", "The crystal's relaxation moved far from the starting structure.", "Its volume ends 14% smaller than in the measured structure from which it began. The calculation leaves out thermal and zero-point expansion."]}, "run_times": {"this_property": ["r²SCAN+rVV10 single point with electric field gradients (70 atoms, 72 k-points): 37 s on 16 vCPUs (Intel Xeon).", "r²SCAN+rVV10 single point (70 atoms, 72 k-points): 59 s on 16 vCPUs (Intel Xeon).", "Together these used 26 vCPU-minutes."]}}